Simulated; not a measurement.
{"formula": "MgNiAs2O7", "space_group": "P2_1/c", "property": "orbital make-up of the electronic states", "method": {"name": "r²SCAN+U (U = 2.4 eV on Ni), with Löwdin's projections of the states", "program": "our DFT code", "known_error": "In our tests on eleven compounds of Cr to Ni, VASP's U, which acts on other orbitals than our DFT code's, gave the d states 1 to 9 points more of the valence edge, in one made the lowest empty state another band's, and moved the d states' centre up by up to 0.4 eV and the anion's p down by up to 0.6 in the five where those were compared, while another choice of orbitals often changes a share by 10 to 60% of itself."}, "notes": ["Our DFT code projects the states on free atoms' orbitals, made orthogonal by Löwdin's method, and our own script averages over energy, so counts and shares are approximate.", "A shell's centre is the mean energy of the middle 80% of its filled states, over all its element's atoms, and its marks are the means around their 10% and 90% points. Its count includes its share of the bonds, so a formally empty shell has one too.", "What a shell has below the lowest energy that is counted, as in the 2s bands of N, O and F, is left out, so its count can be short.", "Energies are from the valence-band top, and states are counted down to −12 eV, or −17 for As 4s. A shell may have gaps between its marks, so its centre is a mean and needn't be a level. Weight in a distant band can pull a mark far out, and the centre too.", "The U lowers the filled states of the shell that it acts on and raises the empty ones, so these figures depend on its size.", "The shares of the highest filled and the lowest empty state are means over any states that are degenerate with them. Those within 0.3 eV can differ, since a flatter band nearby can outweigh that state.", "The rest of the states lies in shells that aren't named, such as most elements' outer s, or in no orbital, as between the atoms. At the lowest empty state it is so large that the named shells are a poor description. Most metals' empty p shells aren't projected on, so their neighbours' counts and shares take in part of that weight.", "The remaining notes are on the crystal's structure and ground state.", "In our tests on oxides of divalent Mn or Ni, the gap in r²SCAN with a U was mostly too narrow, by up to 1.8 eV.", "r²SCAN+U can choose the wrong magnetic order, or give one to a crystal that really has none."], "structure": {"cell": {"a": 7.17, "b": 8.498, "c": 9.542, "beta": 114.28}, "sites": [["Mg", "4e", 0.234, 0.0686, 0.1115], ["Ni", "4e", 0.3105, 0.0648, 0.6784], ["As", "4e", 0.0501, 0.7346, 0.7357], ["As", "4e", 0.474, 0.7234, 0.037], ["O", "4e", 0.0187, 0.5941, 0.6054], ["O", "4e", 0.1486, 0.2456, 0.7143], ["O", "4e", 0.117, 0.5931, 0.1917], ["O", "4e", 0.2371, 0.6596, 0.9064], ["O", "4e", 0.3697, 0.239, 0.5537], ["O", "4e", 0.4498, 0.6029, 0.6121], ["O", "4e", 0.4757, 0.0749, 0.3376]], "relaxed_in": "r²SCAN+U (U = 2.4 eV on Ni)", "starting_structure": "a calculated one from the Materials Project"}, "values": {"filled_shells": {"Ni 3d": {"electrons_per_atom": 8.2, "centre_eV": -2.3, "lower_mark_eV": -4.9, "upper_mark_eV": -0.5}, "As 4s": {"electrons_per_atom": 0.5, "centre_eV": -9.01, "lower_mark_eV": -10.2, "upper_mark_eV": -6.1}, "As 4p": {"electrons_per_atom": 1.2, "centre_eV": -5.1, "lower_mark_eV": -7.3, "upper_mark_eV": -2.5}, "O 2p": {"electrons_per_atom": 5.1, "centre_eV": -2.75, "lower_mark_eV": -6.4, "upper_mark_eV": -0.6}}, "shares_within_0.3_eV_of_the_valence_band_top_percent": {"O 2p": 72, "Ni 3d": 25, "As 4p": 1, "the rest": 2}, "shares_within_0.3_eV_of_the_conduction_band_bottom_percent": {"Ni 3d": 37, "As 4s": 14, "O 2p": 13, "As 4p": 1, "the rest": 35}, "shares_of_the_highest_filled_state_percent": {"O 2p": 74, "Ni 3d": 23, "As 4p": 1, "the rest": 2}, "shares_of_the_lowest_empty_state_percent": {"As 4s": 23, "O 2p": 14, "Ni 3d": 6, "the rest": 57}}, "ground_state": {"method": "r²SCAN+U", "program": "our DFT code", "energy_above_hull_meV_per_atom": 14, "magnetic_order": "antiferromagnetic"}, "run_times": {"this_property": ["Our DFT code, r²SCAN+U single point with density of states (44 atoms, 36 k-points, 441-point k-mesh for the density of states, spin-polarised): 10 min on 16 vCPUs (AMD EPYC)."]}}